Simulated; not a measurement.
{"series": "Guests making the same hops into vacancies of amorphous Ta₄N, in which only the guest changes", "guest": "Pt", "host": "amorphous Ta₄N", "what": "One Pt atom on a site of Ta, hopping into a vacancy of that site's element beside it. A real glass needn't diffuse by vacancies, which can close up, above all when it's warm.", "method": "Plane-wave PAW DFT in our DFT code, in neutral cells at the host's own lattice, with a Gaussian smearing of 0.1 eV and no vibrational terms. r²SCAN relaxed the atoms to about 0.025 eV/Å, and ran climbing-image elastic bands to 0.06, at the one k-point (¼, ¼, ¼) and without the program's default test that a top has only one unstable direction. Its energies are single points with a search for lower electronic states, on a shifted 2×2×2 mesh, with a smooth cutoff centred on 570 eV, and are extrapolated to no smearing. PBEsol and RPBE have the same structures, scaled to the host's volume in that functional, with no relaxation or search of their own, so a very low barrier can come out negative. They start from r²SCAN's state, or for a foreign guest from V to Ni afresh, with a moment on it.", "search": "The learned potential PET-MAD-S 1.6 tried 24 random vacancies, each with up to three of its nearest like atoms. 21 stayed open at both ends of a hop with a barrier, and each took its easiest such hop. r²SCAN ran 12 of them for the host's own atom, and these are among those that it confirmed. So they aren't a fair sample of all its sites, and probably favour that atom over a guest. A guest starts from that atom's band. The potential also relaxed three bowed paths for it, and r²SCAN ran the lowest that went another way, if that was about as low. Other neighbours' hops, and the vacancy's way back round the guest, weren't tried.", "definitions": "The substitution energy is that of exchanging a host atom for the guest, with both elements as reservoirs. It and the binding count from any lower state to which the host relaxed once its atom was put back (host_settled_by_eV). A vacancy's formation energy is against its own element too. The binding is positive where the guest makes the vacancy cheaper to form. The barrier is the path's top over its start. The activation over the host's own atom is the guest's barrier, less that atom's on the same hop and less the binding. An element's reference is its crystal, relaxed in each functional: face-centred cubic Pt; body-centred cubic Ta. A rate is (kT/h) exp(−barrier/kT), with that prefactor assumed, for a guest that is already at the start. It ignores the hop back, and so is no rate of diffusion. Neighbours lie within 0.45 Å of the sum of the two covalent radii. Charges and volumes are Bader's, and are null where the program warned of unstable basins at or beside the guest, and for Be, whose charges proved erratic. Moments are Hirshfeld's, and in a host that is otherwise no magnet a small one on the cell alone may be an artefact. atoms_near lists those within 3.6 Å of the guest, by their x, y and z from it in Å. band is at the one k-point, and gives each image's distance of the guest from its start in Å, and its energy in eV. Of the other bands, an unfinished one was usually stopped as too high, so its top is no saddle, and one to no well ends under 0.05 eV below its top. band's_warnings are the program's own codes. estimated_change_at_a_relaxed_volume_eV comes from the pressures and the bulk modulus, and isn't included in any value.", "lab_check": "This sort of host hasn't been checked. In metallic glasses, changes between guests in the main method's mean activation over the host's own atom missed those in measured activation energies of diffusion by 105% of their size.", "known_errors": "Sites differ, and one guest's barriers in one host scatter by a median 60% of their mean. A missed path leaves a barrier too high. Twice as many bowed paths from another seed moved 48 barriers by a mean of 0.000 eV (0.0% of their mean size). Going from the one k-point to the mesh moved 1309 barriers of voids and vacancies by a mean of 0.05 eV (5% of their mean size), and a 3×3×3 mesh then moved 16 voids' barriers by a mean of 0.02 eV (1% of their mean size). VASP's r²SCAN, on the same structures, differed from 23 barriers by a mean of 0.005 eV (0.5% of their mean size). The test of a top's order left 13 voids' barriers unchanged, 12 of them in metallic glasses. Three more, in trial cells of nitrides, gave no comparison, as the repeat found a lower start. No larger cell was tried.", "the_host": {"cells": "3 periodic cells with no surface, chosen from four or five for a low energy and no strong Bragg peak, though so small a cell can be partly ordered or demixed. Learned potentials quenched them from the melt (NEP89, under 1 GPa, at about 200 K/ps; PET-MAD-S 1.6 at about 300 K/ps), with springs to keep hot anions from pairing. The learned PET-MAD-S 1.6 annealed each briefly and kept whichever of 650 or more local disturbances, swaps of unlike atoms among them, lowered it, and r²SCAN relaxed it to about zero stress. Such a glass can still settle further, and a deposited film can be more porous, less pure or crystalline.", "atoms_in_a_cell": {"N": 20, "Ta": 80}, "in_r²SCAN_without_spin": {"density_g_cm3": 15.5, "one_cell's_rough_bulk_modulus_GPa": 220, "states_at_the_Fermi_level_per_eV_and_atom": 0.56, "mean_Bader_charges_e": {"N": -1.79, "Ta": 0.45}}}, "over_the_hops": {"on_Ta_sites": {"substitution_energy_eV": {"count": 4, "mean": {"r²SCAN": -0.23, "PBEsol": -0.12, "RPBE": -0.25}, "r²SCAN's_range": [-0.97, 0.28], "r²SCAN's_standard_error": 0.28, "methods'_agreement_beyond_0.05_eV": {"on_each_member's_sign": {"agree": 4, "disagree": 0}, "on_each_pair's_order": {"agree": 6, "disagree": 0}}}, "binding_to_the_vacancy_eV": {"count": 3, "mean": {"r²SCAN": -0.05, "PBEsol": -0.06, "RPBE": -0.05}, "r²SCAN's_range": [-0.67, 0.42], "r²SCAN's_standard_error": 0.32, "methods'_agreement_beyond_0.05_eV": {"on_each_member's_sign": {"agree": 2, "disagree": 0, "too_close_to_tell": 1}, "on_each_pair's_order": {"agree": 3, "disagree": 0}}}, "barrier_eV": {"count": 3, "mean": {"r²SCAN": 1.37, "PBEsol": 1.35, "RPBE": 1.28}, "r²SCAN's_range": [0.73, 2.59], "r²SCAN's_standard_error": 0.61, "methods'_agreement_beyond_0.05_eV": {"on_each_member's_sign": {"agree": 3, "disagree": 0}, "on_each_pair's_order": {"agree": 2, "disagree": 0, "too_close_to_tell": 1}}}, "activation_over_the_host's_own_atom_eV": {"count": 3, "mean": {"r²SCAN": 0.51, "PBEsol": 0.55, "RPBE": 0.44}, "r²SCAN's_range": [-0.18, 1.7], "r²SCAN's_standard_error": 0.6, "methods'_agreement_beyond_0.05_eV": {"on_each_member's_sign": {"agree": 1, "disagree": 0, "too_close_to_tell": 2}, "on_each_pair's_order": {"agree": 2, "disagree": 0, "too_close_to_tell": 1}}}}}, "hops": [{"hop": 1, "cell": 1, "between_sites_of": "Ta", "barrier_eV": {"r²SCAN": 2.59, "PBEsol": 2.52, "RPBE": 2.45}, "end_over_start_eV": {"r²SCAN": 0.67, "PBEsol": 0.62, "RPBE": 0.65}, "substitution_energy_eV": {"r²SCAN": 0.14, "PBEsol": 0.22, "RPBE": 0.09}, "binding_to_the_vacancy_eV": {"r²SCAN": -0.67, "PBEsol": -0.66, "RPBE": -0.58}, "activation_over_the_host's_own_atom_eV": {"r²SCAN": 1.7, "PBEsol": 1.72, "RPBE": 1.52}, "barrier_of_the_host's_own_atom_eV": {"r²SCAN": 1.56, "PBEsol": 1.47, "RPBE": 1.51}, "vacancy's_formation_energy_with_no_guest_eV": {"r²SCAN": 3.41, "PBEsol": 3.53, "RPBE": 2.99}, "log10_of_the_hop's_rate_per_s": {"100 °C": {"r²SCAN": -22.1, "PBEsol": -21.2, "RPBE": -20.2, "spread": 1.9}, "400 °C": {"r²SCAN": -6.2, "PBEsol": -5.7, "RPBE": -5.2, "spread": 1.0}}, "in_r²SCAN": {"with_no_vacancy": {"distance_from_the_site_Å": 0.5, "neighbours": {"Ta": {"count": 11, "shortest_Å": 2.6, "mean_Å": 3.03}}, "charge_e": -1.49, "volume_Å³": 22.7, "moment_μB": 0.0}, "at_the_start": {"neighbours": {"Ta": {"count": 10, "shortest_Å": 2.65, "mean_Å": 3.01}}, "charge_e": -1.37, "volume_Å³": 23.5, "moment_μB": 0.0, "atoms_near": "N -2.02 1.21 -1.18; Ta 1.84 -1.91 -0.13; Ta -0.16 -1.63 2.15; Ta -0.64 1.54 2.20; Ta 1.16 2.54 0.19; N -0.41 -0.73 -2.94; Ta 2.55 0.32 1.67; Ta -3.00 0.45 0.51; Ta 2.71 0.84 -1.39; Ta -1.65 -2.75 0.25; Ta -1.51 2.94 -0.18; Ta -2.35 -0.41 -2.42; Ta -0.46 -2.69 -2.23; N 3.55 -0.57 -0.05"}, "at_the_top": {"neighbours": {"N": {"count": 1, "shortest_Å": 2.16, "mean_Å": 2.16}, "Ta": {"count": 7, "shortest_Å": 2.51, "mean_Å": 3.03}}, "charge_e": -0.66, "volume_Å³": 22.6, "moment_μB": 0.0, "atoms_near": "N -2.15 -0.12 0.18; Ta 1.18 1.35 1.76; N -0.50 -2.01 -1.54; Ta -1.68 1.65 1.27; Ta 2.67 -0.41 -0.03; N 1.79 -0.18 -2.04; Ta -2.49 -1.73 -1.11; Ta 0.20 3.22 -0.79; Ta 1.55 -2.29 -1.85; N 0.05 3.06 1.33; Ta 2.23 1.89 -1.77; Ta -0.60 0.13 3.46"}, "moving_most_across_the_top": "the guest", "at_the_end": {"neighbours": {"N": {"count": 1, "shortest_Å": 2.45, "mean_Å": 2.45}, "Ta": {"count": 9, "shortest_Å": 2.71, "mean_Å": 2.93}}, "charge_e": -1.2, "volume_Å³": 22.1, "moment_μB": 0.0}, "jump_Å": 3.81, "neighbours_left_behind": 8, "other_atoms_that_moved_over_1_Å": [], "band": [[0.0, 0.0], [0.3, 0.25], [0.8, 1.27], [1.3, 2.09], [1.9, 2.72], [2.2, 2.46], [2.7, 1.95], [3.0, 1.58], [3.3, 1.19], [3.6, 0.8], [3.8, 0.7]], "other_bands'_tops_eV": ["2.72"], "moved_with_spin": false, "rise_in_the_cell's_pressure_from_start_to_top_GPa": 0.54, "estimated_change_at_a_relaxed_volume_eV": {"barrier": -0.01}}}, {"hop": 2, "cell": 1, "between_sites_of": "Ta", "no_barrier": "The guest hardly rests at its start, as its path rises by under 0.05 eV, on the band or in the single points.", "no_binding": "The guest's places with and without the vacancy are 1.2 Å apart, so the difference between two sites might count as binding.", "doubts": ["At the start, the guest lies over 1 Å from its place in the hop of the host's own atom."], "substitution_energy_eV": {"r²SCAN": -0.38, "PBEsol": -0.23, "RPBE": -0.39}, "barrier_of_the_host's_own_atom_eV": {"r²SCAN": 0.37, "PBEsol": 0.37, "RPBE": 0.33}, "vacancy's_formation_energy_with_no_guest_eV": {"r²SCAN": 1.6, "PBEsol": 1.64, "RPBE": 1.47}, "in_r²SCAN": {"with_no_vacancy": {"distance_from_the_site_Å": 0.6, "neighbours": {"Ta": {"count": 9, "shortest_Å": 2.46, "mean_Å": 2.9}}, "charge_e": -1.49, "volume_Å³": 22.1, "moment_μB": 0.0}, "at_the_start": {"neighbours": {"Ta": {"count": 9, "shortest_Å": 2.68, "mean_Å": 2.98}}, "charge_e": -1.32, "volume_Å³": 24.2, "moment_μB": 0.0, "atoms_near": "Ta 2.14 -1.30 -0.96; Ta 2.43 1.11 0.82; N -2.44 0.62 -1.27; Ta 1.32 -1.26 2.15; Ta -0.76 -2.73 0.84; Ta -2.57 -1.33 -0.69; Ta 0.20 1.36 2.64; Ta 0.26 3.02 0.31; Ta -0.47 -2.11 -2.31; N -0.07 2.60 -1.85; Ta 1.82 1.92 -2.18"}}}, {"hop": 3, "cell": 2, "between_sites_of": "Ta", "barrier_eV": {"r²SCAN": 0.8, "PBEsol": 0.93, "RPBE": 0.71}, "end_over_start_eV": {"r²SCAN": -0.23, "PBEsol": -0.11, "RPBE": -0.15}, "substitution_energy_eV": {"r²SCAN": -0.97, "PBEsol": -0.83, "RPBE": -0.93}, "binding_to_the_vacancy_eV": {"r²SCAN": 0.42, "PBEsol": 0.39, "RPBE": 0.37}, "activation_over_the_host's_own_atom_eV": {"r²SCAN": -0.18, "PBEsol": -0.01, "RPBE": -0.18}, "barrier_of_the_host's_own_atom_eV": {"r²SCAN": 0.56, "PBEsol": 0.56, "RPBE": 0.53}, "vacancy's_formation_energy_with_no_guest_eV": {"PBEsol": 4.45, "RPBE": 4.03}, "log10_of_the_hop's_rate_per_s": {"100 °C": {"r²SCAN": 2.1, "PBEsol": 0.3, "RPBE": 3.3, "spread": 3.0}, "400 °C": {"r²SCAN": 7.2, "PBEsol": 6.2, "RPBE": 7.8, "spread": 1.6}}, "in_r²SCAN": {"with_no_vacancy": {"distance_from_the_site_Å": 0.5, "neighbours": {"Ta": {"count": 11, "shortest_Å": 2.55, "mean_Å": 2.96}}, "charge_e": -1.7, "volume_Å³": 23.1, "moment_μB": 0.0}, "at_the_start": {"neighbours": {"Ta": {"count": 10, "shortest_Å": 2.53, "mean_Å": 2.98}}, "charge_e": -1.49, "volume_Å³": 24.6, "moment_μB": 0.0, "atoms_near": "Ta -1.44 0.52 -2.02; N 2.42 0.37 1.24; Ta 0.39 -2.70 0.34; Ta -1.66 -1.15 1.96; Ta -0.66 1.50 2.31; Ta 1.07 1.88 -1.91; Ta 1.30 -0.57 2.66; Ta -3.07 0.29 -0.07; N 0.26 2.95 1.20; Ta 3.15 0.36 -0.65; Ta -1.12 3.07 -0.35; Ta -2.15 -2.51 -0.82"}, "at_the_top": {"neighbours": {"Ta": {"count": 7, "shortest_Å": 2.58, "mean_Å": 2.94}}, "charge_e": -1.23, "volume_Å³": 25.1, "moment_μB": 0.0, "atoms_near": "Ta -2.06 1.18 -1.00; Ta -0.31 -2.28 1.30; Ta 2.57 0.94 0.10; Ta 0.39 2.59 -0.97; N 0.88 -2.58 -0.92; N 1.95 0.99 2.01; Ta 2.50 -1.85 0.15; Ta 0.68 -0.02 3.17; Ta -2.88 -1.95 0.02; Ta -2.28 -0.50 2.64; Ta -2.05 -0.97 -2.73"}, "moving_most_across_the_top": "the guest", "at_the_end": {"neighbours": {"N": {"count": 1, "shortest_Å": 2.4, "mean_Å": 2.4}, "Ta": {"count": 10, "shortest_Å": 2.7, "mean_Å": 3.03}}, "charge_e": -1.25, "volume_Å³": 23.8, "moment_μB": 0.0}, "jump_Å": 2.55, "neighbours_left_behind": 6, "other_atoms_that_moved_over_1_Å": [], "band": [[0.0, 0.0], [0.3, 0.11], [0.7, 0.46], [1.2, 0.8], [1.6, 0.37], [2.1, -0.05], [2.5, -0.26], [2.5, -0.25]], "moved_with_spin": false, "rise_in_the_cell's_pressure_from_start_to_top_GPa": 0.3, "estimated_change_at_a_relaxed_volume_eV": {"barrier": 0.0}}}, {"hop": 4, "cell": 3, "between_sites_of": "Ta", "barrier_eV": {"r²SCAN": 0.73, "PBEsol": 0.6, "RPBE": 0.68}, "end_over_start_eV": {"r²SCAN": -2.11, "PBEsol": -2.26, "RPBE": -1.98}, "substitution_energy_eV": {"r²SCAN": 0.28, "PBEsol": 0.35, "RPBE": 0.23}, "binding_to_the_vacancy_eV": {"r²SCAN": 0.09, "PBEsol": 0.1, "RPBE": 0.05}, "activation_over_the_host's_own_atom_eV": {"r²SCAN": 0.01, "PBEsol": -0.05, "RPBE": -0.01}, "barrier_of_the_host's_own_atom_eV": {"r²SCAN": 0.63, "PBEsol": 0.56, "RPBE": 0.64}, "vacancy's_formation_energy_with_no_guest_eV": {"r²SCAN": 2.87, "PBEsol": 2.98, "RPBE": 2.58}, "log10_of_the_hop's_rate_per_s": {"100 °C": {"r²SCAN": 3.0, "PBEsol": 4.8, "RPBE": 3.7, "spread": 1.8}, "400 °C": {"r²SCAN": 7.7, "PBEsol": 8.7, "RPBE": 8.1, "spread": 1.0}}, "in_r²SCAN": {"with_no_vacancy": {"distance_from_the_site_Å": 0.6, "neighbours": {"N": {"count": 1, "shortest_Å": 2.11, "mean_Å": 2.11}, "Ta": {"count": 9, "shortest_Å": 2.55, "mean_Å": 2.82}}, "charge_e": -1.41, "volume_Å³": 20.0, "moment_μB": 0.0}, "at_the_start": {"neighbours": {"N": {"count": 2, "shortest_Å": 2.12, "mean_Å": 2.23}, "Ta": {"count": 8, "shortest_Å": 2.55, "mean_Å": 2.77}}, "charge_e": -1.26, "volume_Å³": 21.0, "moment_μB": 0.0, "atoms_near": "N 1.95 0.38 -0.75; N -0.80 -1.88 1.15; Ta 1.53 1.80 0.94; Ta -2.52 -0.55 0.41; Ta -1.32 0.12 -2.28; Ta -1.38 2.36 -0.17; Ta 1.58 -1.40 -1.77; Ta -0.63 -0.29 2.68; Ta -0.97 -2.67 -0.81; Ta 1.13 1.87 -2.25; N -0.97 2.34 -2.23; N -2.52 0.60 2.20; N 0.92 3.24 -0.55"}, "at_the_top": {"neighbours": {"N": {"count": 2, "shortest_Å": 2.11, "mean_Å": 2.17}, "Ta": {"count": 7, "shortest_Å": 2.63, "mean_Å": 2.93}}, "charge_e": -0.72, "volume_Å³": 22.1, "moment_μB": 0.0, "atoms_near": "N -1.89 -0.77 0.56; N 0.84 1.43 -1.48; Ta -0.03 -2.38 1.11; Ta 0.56 -0.34 -2.55; Ta 0.40 2.62 0.20; Ta -1.60 0.81 2.06; Ta -1.90 -1.67 -1.38; N 2.06 -2.19 1.14; Ta -3.44 0.46 -0.23; Ta 2.63 -1.98 -1.22; N -0.23 0.41 3.56"}, "moving_most_across_the_top": "the guest", "at_the_end": {"neighbours": {"N": {"count": 1, "shortest_Å": 2.29, "mean_Å": 2.29}, "Ta": {"count": 10, "shortest_Å": 2.73, "mean_Å": 3.04}}, "charge_e": -1.28, "volume_Å³": 23.8, "moment_μB": 0.0}, "jump_Å": 3.33, "neighbours_left_behind": 8, "other_atoms_that_moved_over_1_Å": [], "band": [[0.0, 0.0], [0.5, 0.17], [0.9, 0.29], [1.5, 0.65], [2.0, 0.01], [2.6, -1.11], [3.1, -2.02], [3.3, -2.19]], "moved_with_spin": false, "rise_in_the_cell's_pressure_from_start_to_top_GPa": -0.71, "estimated_change_at_a_relaxed_volume_eV": {"barrier": -0.03}}}], "run_times": ["r²SCAN relaxations and elastic bands in our DFT code, for a hop into a vacancy, 7 runs (99 atoms): 32 to 73 s each on one H100.", "searches for lower electronic states, and single points in r²SCAN, PBEsol and RPBE, in our DFT code, 7 runs (99 to 100 atoms): 2,061 to 8,616 s each on 16 vCPUs (AMD EPYC, Intel Xeon).", "a search for paths on the learned potential PET-MAD-S 1.6, 4 runs (99 atoms): 489 to 701 s each on 4 vCPUs (AMD EPYC).", "searches for lower electronic states, and single points in r²SCAN, PBEsol and RPBE, in our DFT code, 8 runs (99 to 100 atoms): 57 to 178 s each on one H100.", "r²SCAN relaxations in our DFT code, of a guest on the host's site, 4 runs (100 atoms): 378 to 1,575 s each on 8 vCPUs (AMD EPYC, Intel Xeon).", "r²SCAN relaxations and elastic bands in our DFT code, for a hop into a vacancy (99 atoms): 36 s on one H200.", "r²SCAN relaxation of an element's crystal in our DFT code, 2 runs (1 atoms): 10 to 21 s each on 8 vCPUs (AMD EPYC).", "PBEsol relaxation of an element's crystal in our DFT code, 2 runs (1 atoms): 7 to 16 s each on 8 vCPUs (AMD EPYC).", "RPBE relaxation of an element's crystal in our DFT code, 2 runs (1 atoms): 7 to 20 s each on 8 vCPUs (AMD EPYC)."]}